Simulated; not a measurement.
{"series": "Crystals in P-62m with 1+2 Ir, 3 Sn and 3 X in the primitive cell: Hall coefficients", "what_changes": "the element X, and at times its site or the structure's type", "about": "These values are gathered from the members' own records, and the series may have further members that aren't given here. A pair of members is compared in the methods that have both. The methods disagree on it if two put it in opposite orders, each by more than any stated margin, and it's otherwise too close to tell if one is within that margin. Signs are counted likewise. A percentage is null where the mean size is within the margin. Agreement between methods doesn't show that they're right.", "quantities": [{"quantity": "the mean weak-field Hall coefficient at 295 K, for equal mean free paths, in 1e-10 m³/C", "methods_and_checks": ["Plane-wave PAW DFT, on perfect crystals at zero pressure, some of which may really be disordered, or stable only at another pressure or temperature. The main method is r²SCAN. Every method takes the main one's 0 K lattice. The transport is semiclassical, and the scattering isn't calculated: all states are assumed to have equal paths. The mean is a third of the Hall tensor's trace, and is negative for electrons. Our Hall coefficients missed their lab check, which was fixed beforehand for equal paths. In 15 nonmagnetic compounds at room temperature, two of them silicides and none an aluminide, the main method's differed from the measured ones by a median 59%, with one sign wrong, and 5 of 14 elements' signs were wrong too. For equal times the compounds' differed by 57%, with no sign wrong. With the phonons' own scattering they differed by 39%, with no sign wrong, in the 14 that gave a value. Most of the measurements are of films or were read off figures, and three doubtful ones were left out. Other studies of three of our worst misses, which we looked for only afterwards, differ from those used by up to tenfold and lie nearer to ours, so these figures may overstate our errors up to twofold."], "members": [{"member": "ZrIrSn (P-62m)", "note": "In HSE06 the program warned of a possible lower state, with a gap or unpaired spins, though true metals can get that warning too. None was searched for. In r²SCAN its ρλ differs 27-fold between directions, so a polycrystal's Hall coefficient can lie far from this mean. In r²SCAN, PBEsol, LAK, HSE06 and r²SCAN with spin–orbit coupling it conducts so poorly in some direction that the Hall components with the current or the Hall voltage along it, and so their mean, may be numerically unsure.", "r²SCAN": 58.3, "PBEsol": 46.6, "LAK": 63.9, "HSE06": 69.7, "r²SCAN with spin–orbit coupling": 83.2}, {"member": "LuIrSn (P-62m)", "note": "In HSE06 the program warned of a possible lower state, with a gap or unpaired spins, though true metals can get that warning too. None was searched for. For a field along at least one axis, the Hall coefficient's sign depends on the scattering. In r²SCAN its ρλ differs 2.6-fold between directions, so a polycrystal's Hall coefficient can lie far from this mean.", "r²SCAN": 4.32, "PBEsol": 4.5, "LAK": 4.07, "HSE06": 4.29, "r²SCAN with spin–orbit coupling": 3.84}, {"member": "HfIrSn (P-62m)", "note": "In HSE06 the program warned of a possible lower state, with a gap or unpaired spins, though true metals can get that warning too. None was searched for. In r²SCAN its ρλ differs 23-fold between directions, so a polycrystal's Hall coefficient can lie far from this mean. In r²SCAN, PBEsol, LAK, HSE06 and r²SCAN with spin–orbit coupling it conducts so poorly in some direction that the Hall components with the current or the Hall voltage along it, and so their mean, may be numerically unsure.", "r²SCAN": 41.9, "PBEsol": 32.2, "LAK": 40.5, "HSE06": 44.9, "r²SCAN with spin–orbit coupling": 66.2}], "agreement": {"margin": 0.05, "all methods": {"on_each_member's_sign": {"agree": 3, "disagree": 0}, "on_each_pair's_order": {"agree": 3, "disagree": 0}}, "PBEsol against r²SCAN": {"on_each_member's_sign": {"agree": 3, "disagree": 0}, "on_each_pair's_order": {"agree": 3, "disagree": 0}, "mean_difference": -7.07, "mean_absolute_difference_as_percent_of_the_mean_size": 20.6, "mean_absolute_difference_in_changes_between_members_as_percent_of_their_mean_size": 22.0}, "LAK against r²SCAN": {"on_each_member's_sign": {"agree": 3, "disagree": 0}, "on_each_pair's_order": {"agree": 3, "disagree": 0}, "mean_difference": 1.32, "mean_absolute_difference_as_percent_of_the_mean_size": 6.9, "mean_absolute_difference_in_changes_between_members_as_percent_of_their_mean_size": 13.0}, "HSE06 against r²SCAN": {"on_each_member's_sign": {"agree": 3, "disagree": 0}, "on_each_pair's_order": {"agree": 3, "disagree": 0}, "mean_difference": 4.79, "mean_absolute_difference_as_percent_of_the_mean_size": 13.8, "mean_absolute_difference_in_changes_between_members_as_percent_of_their_mean_size": 21.2}, "r²SCAN with spin–orbit coupling against r²SCAN": {"on_each_member's_sign": {"agree": 3, "disagree": 0}, "on_each_pair's_order": {"agree": 3, "disagree": 0}, "mean_difference": 16.2, "mean_absolute_difference_as_percent_of_the_mean_size": 47.5, "mean_absolute_difference_in_changes_between_members_as_percent_of_their_mean_size": 47.0}}}, {"quantity": "the mean weak-field Hall coefficient at 295 K, for equal relaxation times, in 1e-10 m³/C", "methods_and_checks": ["Plane-wave PAW DFT, on perfect crystals at zero pressure, some of which may really be disordered, or stable only at another pressure or temperature. The main method is r²SCAN. Every method takes the main one's 0 K lattice. The transport is semiclassical, and the scattering isn't calculated: all states are assumed to have equal times. The mean is a third of the Hall tensor's trace, and is negative for electrons. Our Hall coefficients missed their lab check, which was fixed beforehand for equal paths. In 15 nonmagnetic compounds at room temperature, two of them silicides and none an aluminide, the main method's differed from the measured ones by a median 59%, with one sign wrong, and 5 of 14 elements' signs were wrong too. For equal times the compounds' differed by 57%, with no sign wrong. With the phonons' own scattering they differed by 39%, with no sign wrong, in the 14 that gave a value. Most of the measurements are of films or were read off figures, and three doubtful ones were left out. Other studies of three of our worst misses, which we looked for only afterwards, differ from those used by up to tenfold and lie nearer to ours, so these figures may overstate our errors up to twofold."], "members": [{"member": "ZrIrSn (P-62m)", "note": "In HSE06 the program warned of a possible lower state, with a gap or unpaired spins, though true metals can get that warning too. None was searched for. In r²SCAN its ρλ differs 27-fold between directions, so a polycrystal's Hall coefficient can lie far from this mean. In r²SCAN, PBEsol, LAK, HSE06 and r²SCAN with spin–orbit coupling it conducts so poorly in some direction that the Hall components with the current or the Hall voltage along it, and so their mean, may be numerically unsure.", "r²SCAN": 28.1, "PBEsol": 20.9, "LAK": 29.4, "HSE06": 30.5, "r²SCAN with spin–orbit coupling": 46.2}, {"member": "LuIrSn (P-62m)", "note": "In HSE06 the program warned of a possible lower state, with a gap or unpaired spins, though true metals can get that warning too. None was searched for. For a field along at least one axis, the Hall coefficient's sign depends on the scattering. In r²SCAN its ρλ differs 2.6-fold between directions, so a polycrystal's Hall coefficient can lie far from this mean.", "r²SCAN": 5.89, "PBEsol": 5.98, "LAK": 5.79, "HSE06": 5.74, "r²SCAN with spin–orbit coupling": 6.41}, {"member": "HfIrSn (P-62m)", "note": "In HSE06 the program warned of a possible lower state, with a gap or unpaired spins, though true metals can get that warning too. None was searched for. In r²SCAN its ρλ differs 23-fold between directions, so a polycrystal's Hall coefficient can lie far from this mean. In r²SCAN, PBEsol, LAK, HSE06 and r²SCAN with spin–orbit coupling it conducts so poorly in some direction that the Hall components with the current or the Hall voltage along it, and so their mean, may be numerically unsure.", "r²SCAN": 9.69, "PBEsol": 6.22, "LAK": 5.74, "HSE06": 10.5, "r²SCAN with spin–orbit coupling": 24.0}], "agreement": {"margin": 0.05, "all methods": {"on_each_member's_sign": {"agree": 3, "disagree": 0}, "on_each_pair's_order": {"agree": 2, "disagree": 0, "too_close_to_tell": 1}}, "PBEsol against r²SCAN": {"on_each_member's_sign": {"agree": 3, "disagree": 0}, "on_each_pair's_order": {"agree": 3, "disagree": 0}, "mean_difference": -3.53, "mean_absolute_difference_as_percent_of_the_mean_size": 24.6, "mean_absolute_difference_in_changes_between_members_as_percent_of_their_mean_size": 32.8}, "LAK against r²SCAN": {"on_each_member's_sign": {"agree": 3, "disagree": 0}, "on_each_pair's_order": {"agree": 2, "disagree": 0, "too_close_to_tell": 1}, "mean_difference": -0.917, "mean_absolute_difference_as_percent_of_the_mean_size": 12.2, "mean_absolute_difference_in_changes_between_members_as_percent_of_their_mean_size": 23.6}, "HSE06 against r²SCAN": {"on_each_member's_sign": {"agree": 3, "disagree": 0}, "on_each_pair's_order": {"agree": 3, "disagree": 0}, "mean_difference": 1.02, "mean_absolute_difference_as_percent_of_the_mean_size": 7.7, "mean_absolute_difference_in_changes_between_members_as_percent_of_their_mean_size": 11.5}, "r²SCAN with spin–orbit coupling against r²SCAN": {"on_each_member's_sign": {"agree": 3, "disagree": 0}, "on_each_pair's_order": {"agree": 3, "disagree": 0}, "mean_difference": 11.0, "mean_absolute_difference_as_percent_of_the_mean_size": 75.4, "mean_absolute_difference_in_changes_between_members_as_percent_of_their_mean_size": 79.2}}}, {"quantity": "the transverse magnetoresistance at 295 K, in 10 T and for a path of 10 nm, in %", "methods_and_checks": ["Plane-wave PAW DFT, on perfect crystals at zero pressure, some of which may really be disordered, or stable only at another pressure or temperature. The main method is r²SCAN. Every method takes the main one's 0 K lattice. The transport is semiclassical, and the scattering isn't calculated: all states are assumed to have equal paths. It's a mean over three axes at right angles, and has no lab check."], "members": [{"member": "ZrIrSn (P-62m)", "note": "In HSE06 the program warned of a possible lower state, with a gap or unpaired spins, though true metals can get that warning too. None was searched for.", "r²SCAN": 0.6, "PBEsol": 0.6, "LAK": 0.62, "HSE06": 0.6, "r²SCAN with spin–orbit coupling": 0.64}, {"member": "LuIrSn (P-62m)", "note": "In HSE06 the program warned of a possible lower state, with a gap or unpaired spins, though true metals can get that warning too. None was searched for.", "r²SCAN": 1.5, "PBEsol": 1.5, "LAK": 1.6, "HSE06": 1.5, "r²SCAN with spin–orbit coupling": 1.5}, {"member": "HfIrSn (P-62m)", "note": "In HSE06 the program warned of a possible lower state, with a gap or unpaired spins, though true metals can get that warning too. None was searched for.", "r²SCAN": 0.84, "PBEsol": 0.77, "LAK": 1.0, "HSE06": 0.75, "r²SCAN with spin–orbit coupling": 1.0}], "agreement": {"margin": 0.01, "all methods": {"on_each_member's_sign": {"agree": 3, "disagree": 0}, "on_each_pair's_order": {"agree": 3, "disagree": 0}}, "PBEsol against r²SCAN": {"on_each_member's_sign": {"agree": 3, "disagree": 0}, "on_each_pair's_order": {"agree": 3, "disagree": 0}, "mean_difference": -0.0233, "mean_absolute_difference_as_percent_of_the_mean_size": 2.4, "mean_absolute_difference_in_changes_between_members_as_percent_of_their_mean_size": 7.8}, "LAK against r²SCAN": {"on_each_member's_sign": {"agree": 3, "disagree": 0}, "on_each_pair's_order": {"agree": 3, "disagree": 0}, "mean_difference": 0.0933, "mean_absolute_difference_as_percent_of_the_mean_size": 9.5, "mean_absolute_difference_in_changes_between_members_as_percent_of_their_mean_size": 15.6}, "HSE06 against r²SCAN": {"on_each_member's_sign": {"agree": 3, "disagree": 0}, "on_each_pair's_order": {"agree": 3, "disagree": 0}, "mean_difference": -0.03, "mean_absolute_difference_as_percent_of_the_mean_size": 3.1, "mean_absolute_difference_in_changes_between_members_as_percent_of_their_mean_size": 10.0}, "r²SCAN with spin–orbit coupling against r²SCAN": {"on_each_member's_sign": {"agree": 3, "disagree": 0}, "on_each_pair's_order": {"agree": 3, "disagree": 0}, "mean_difference": 0.0667, "mean_absolute_difference_as_percent_of_the_mean_size": 6.8, "mean_absolute_difference_in_changes_between_members_as_percent_of_their_mean_size": 17.8}}}]}